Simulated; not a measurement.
{"material": "amorphous SiO₂/largely crystalline HfO₂ with an oxide layer of Ba", "family": "dipole layers between amorphous silica and largely crystalline hafnia", "design": {"dopant": "Ba", "codopant": null, "share": 50}, "added_cations_1e14_per_cm2": {"Ba": 7.26}, "method": "Learned potentials made this structure. NEP89 quenched the two films, and PET-MAD relaxed them, and then, with every mass set to 25 u, melted the middle of the stack at 5000 K, held it at 3200 K for 4.5 ps, cooled it to 1400 K in 9 ps and then to 100 K, and relaxed it. r²SCAN at 500 eV (PAW, Γ point, dipole correction) then relaxed it for up to 12 steps, towards 0.12 eV/Å. Atoms tagged 0 stayed where the potentials put them, and those tagged 2 moved as one body. The undoped stacks' and crystalline oxides' values were calculated beforehand in the DFT code, with the same PAW files. A threshold shift is the vacuum step of a blank, which is the same stack with a layer of HfO₂, less this stack's.", "check_against_measurements": "This method missed its check: for six elements, differences between mean shifts were 0.32 V off, where 0.25 was allowed and predicting no change gives 0.44. That supports a large change's direction, and not its size. The other quantities are unchecked. No measured shift was compared for Ba.", "limits": "There is no silicon channel, gate metal or fixed charge, and the layer was put at the interface by hand. The potentials have no explicit long-range electrostatics. PET-MAD's energies favour large dipoles more than r²SCAN's do, so it probably exaggerates differences between layers. The slab's free faces can set its gap. The melt's height is fixed by an assumed volume for each oxide, which the added thickness mostly repeats.", "note": "This is one small glass. Its step scatters from glass to glass by 0.6 to 1.2 V, depending on the layer, so only the mean of many is a prediction. A state's shares are as the DFT code divides it among the atoms, and another division would give other shares.", "zero_of_the_shifts": "The blank only adds HfO₂ to HfO₂, which should shift nothing, yet its vacuum step lies 0.26 ± 0.05 V from that of the stack with no layer, for an unknown cause. So the zero of these shifts is unsure by about that much, and those from the blank were mostly more negative than the measured ones.", "threshold_shift_of_all_cells_V": {"mean": -1.329, "standard_error": 0.079, "cells": 126, "mean_from_the_stack_with_no_layer": -1.066}, "r2SCAN": {"vacuum_step_hafnia_less_silica_eV": 0.195, "slab_gap_eV": 3.872, "highest_filled_state_shares": {"Si": 0.0, "O": 0.96, "Hf": 0.04, "Ba": 0.0}, "lowest_empty_state_shares": {"Si": 0.04, "O": 0.51, "Hf": 0.37, "Ba": 0.08}, "threshold_shift_V": -1.889, "largest_force_left_eV_per_angstrom": 0.076, "dopants": {"Ba": {"effective_coordination_number": 5.72, "oxygen_bond_angstrom": 2.728, "share_of_its_oxygens_on_Si": 0.67, "share_of_its_oxygens_on_Hf": 0.48}}, "Si_O_Si_bridges": 41, "oxygens_on_one_Si": 14, "O_O_bonds": 0}, "structure_from_the_learned_potentials": {"cell_angstrom": [10.5, 10.5, 30.0], "elements": "Si O O O O O Si O O O O O Si Si O Si O O O Si O O O Si O Si Si Si O O Si Si O Si Si Si O O O Si Si O Si O O Si O O O O O Si O Si O O O O Si O Si O Si O O O O O O O O O O O O O O O Hf Hf O O O O O Hf Hf Hf Hf O O O O O O O Hf O Hf Hf O Hf O Hf Hf O O O O O Hf O O O O O O Hf O O O Hf O O Hf Hf O Hf O O Hf O Hf Hf O Hf O O O O O O Hf Hf Ba Ba Ba Ba O O O O O Ba O O Ba O Ba Ba", "tags": "1101111100111111100001001000011101100010000010000010101010100010111001111112221212212121112122112122222122211121121221121211111222122122111222111111111111111111", "positions_angstrom": [[10.446, 2.414, 11.85], [2.181, 5.35, 13.257], [5.498, 1.942, 7.955], [5.865, 6.547, 10.693], [10.112, 5.66, 13.154], [3.571, 7.756, 10.219], [2.502, 6.683, 9.615], [3.25, 1.103, 12.675], [8.62, 5.064, 6.855], [3.021, 6.167, 8.161], [9.087, 2.063, 15.111], [7.7, 5.512, 12.041], [5.134, 7.999, 10.718], [8.846, 4.747, 12.841], [5.466, 1.512, 15.951], [3.214, 2.848, 17.605], [8.033, 4.286, 14.186], [2.45, 4.68, 5.952], [6.457, 4.384, 8.184], [3.416, 8.642, 6.416], [3.221, 0.674, 7.595], [8.168, 5.939, 9.435], [1.993, 8.897, 7.212], [6.089, 3.212, 7.133], [0.318, 0.142, 15.425], [8.752, 9.887, 7.477], [2.376, 6.126, 6.646], [6.188, 8.374, 7.967], [5.011, 3.895, 6.129], [3.825, 1.586, 10.085], [2.376, 4.473, 11.904], [4.165, 1.995, 11.71], [9.232, 0.253, 6.178], [7.526, 6.583, 10.814], [0.989, 6.563, 13.514], [0.744, 7.982, 7.739], [3.233, 3.182, 7.948], [9.786, 8.64, 7.65], [1.141, 7.573, 9.286], [7.53, 5.58, 7.971], [8.826, 3.444, 6.756], [0.48, 1.343, 7.795], [0.002, 1.269, 6.236], [3.533, 9.895, 5.386], [2.274, 5.436, 10.596], [3.462, 3.5, 6.348], [7.404, 2.807, 6.285], [4.726, 8.61, 7.349], [8.807, 0.345, 8.796], [3.287, 2.171, 5.442], [8.022, 7.998, 11.308], [3.953, 1.818, 8.497], [10.445, 1.216, 12.937], [2.821, 0.724, 5.989], [3.766, 3.633, 11.936], [9.991, 2.781, 5.829], [9.166, 3.36, 12.057], [9.069, 2.975, 8.298], [8.569, 3.524, 15.53], [6.768, 6.92, 7.549], [9.789, 1.638, 8.856], [0.836, 6.633, 6.808], [9.721, 0.681, 14.39], [7.237, 9.408, 7.303], [5.18, 8.89, 12.022], [10.277, 1.668, 10.39], [1.243, 3.323, 11.77], [3.229, 7.18, 5.735], [1.272, 0.677, 5.475], [1.24, 7.756, 12.513], [5.715, 1.928, 12.067], [5.968, 8.803, 9.511], [4.05, 1.6, 18.223], [0.844, 5.221, 20.428], [8.223, 1.778, 20.892], [10.101, 5.331, 24.565], [2.044, 5.337, 24.604], [7.612, 3.589, 22.796], [4.035, 0.365, 20.012], [0.896, 0.082, 24.185], [1.049, 8.487, 20.831], [10.138, 3.581, 22.608], [2.045, 8.831, 24.604], [8.546, 10.172, 13.972], [4.845, 5.343, 24.546], [2.578, 8.318, 19.376], [3.476, 8.836, 23.07], [1.805, 3.53, 20.672], [4.792, 5.034, 19.372], [7.797, 0.813, 17.95], [4.847, 1.842, 24.548], [8.503, 8.701, 20.995], [10.138, 7.083, 22.608], [4.887, 7.088, 22.588], [6.096, 3.398, 19.227], [5.924, 0.749, 19.635], [8.729, 5.339, 23.092], [8.714, 5.562, 21.042], [8.728, 1.839, 23.092], [0.896, 7.084, 24.187], [7.614, 7.091, 22.797], [6.137, 0.091, 24.18], [4.846, 8.84, 24.544], [5.363, 7.994, 17.757], [0.897, 3.583, 24.187], [2.358, 0.083, 22.786], [4.886, 3.586, 22.591], [6.696, 8.694, 19.173], [2.074, 3.362, 18.665], [1.006, 7.331, 18.535], [6.138, 3.59, 24.179], [0.566, 1.981, 20.508], [8.761, 3.981, 18.902], [7.286, 5.341, 24.609], [6.256, 5.412, 20.756], [2.36, 3.586, 22.789], [10.101, 8.839, 24.564], [6.162, 1.921, 17.737], [9.746, 10.269, 19.249], [2.047, 1.832, 24.604], [5.281, 8.336, 15.888], [6.138, 7.091, 24.176], [3.455, 4.908, 20.805], [3.293, 1.926, 20.974], [7.331, 7.079, 20.338], [7.657, 3.716, 20.47], [2.042, 10.374, 19.307], [3.477, 1.836, 23.072], [7.288, 1.842, 24.614], [7.61, 0.092, 22.798], [7.773, 10.472, 19.83], [7.285, 8.842, 24.61], [3.476, 5.338, 23.072], [8.134, 5.465, 17.543], [2.357, 7.086, 22.785], [8.728, 8.842, 23.091], [3.722, 9.004, 20.906], [7.258, 3.585, 16.533], [4.007, 9.369, 18.25], [4.885, 0.089, 22.591], [10.105, 1.833, 24.561], [10.136, 0.079, 22.605], [10.4, 6.86, 20.37], [0.56, 0.012, 20.66], [2.003, 9.743, 11.473], [5.288, 3.374, 14.389], [9.88, 8.614, 16.818], [1.74, 5.454, 16.798], [2.484, 2.546, 16.223], [6.362, 6.176, 18.341], [9.667, 4.372, 16.354], [8.153, 6.853, 16.186], [0.953, 6.976, 15.061], [3.372, 0.097, 15.546], [8.857, 6.855, 18.938], [3.862, 6.8, 18.613], [7.364, 0.025, 11.462], [4.232, 4.133, 17.503], [7.054, 7.954, 14.086], [10.33, 1.99, 17.827]]}, "structure_after_r2SCAN": {"cell_angstrom": [10.5, 10.5, 30.0], "elements": "Si O O O O O Si O O O O O Si Si O Si O O O Si O O O Si O Si Si Si O O Si Si O Si Si Si O O O Si Si O Si O O Si O O O O O Si O Si O O O O Si O Si O Si O O O O O O O O O O O O O O O Hf Hf O O O O O Hf Hf Hf Hf O O O O O O O Hf O Hf Hf O Hf O Hf Hf O O O O O Hf O O O O O O Hf O O O Hf O O Hf Hf O Hf O O Hf O Hf Hf O Hf O O O O O O Hf Hf Ba Ba Ba Ba O O O O O Ba O O Ba O Ba Ba", "tags": "1101111100111111100001001000011101100010000010000010101010100010111001111112221212212121112122112122222122211121121221121211111222122122111222111111111111111111", "positions_angstrom": [[10.568, 2.348, 11.784], [2.282, 5.25, 13.21], [5.498, 1.942, 7.955], [5.942, 6.519, 10.664], [10.209, 5.565, 13.07], [3.612, 7.715, 10.231], [2.517, 6.673, 9.627], [3.398, 1.04, 12.643], [8.62, 5.064, 6.855], [3.021, 6.167, 8.161], [9.212, 1.839, 14.887], [7.81, 5.47, 11.969], [5.178, 7.956, 10.722], [8.94, 4.66, 12.749], [5.78, 1.143, 15.674], [3.49, 2.542, 17.288], [8.12, 4.121, 14.046], [2.45, 4.68, 5.952], [6.457, 4.384, 8.184], [3.416, 8.642, 6.416], [3.221, 0.674, 7.595], [8.236, 5.905, 9.391], [1.993, 8.897, 7.212], [6.089, 3.212, 7.133], [0.508, -0.036, 15.246], [8.752, 9.887, 7.477], [2.376, 6.126, 6.646], [6.188, 8.374, 7.967], [5.011, 3.895, 6.129], [3.826, 1.54, 10.064], [2.485, 4.4, 11.844], [4.267, 1.943, 11.656], [9.232, 0.253, 6.178], [7.603, 6.548, 10.762], [1.09, 6.461, 13.423], [0.744, 7.982, 7.739], [3.233, 3.182, 7.948], [9.786, 8.64, 7.65], [1.159, 7.567, 9.284], [7.53, 5.58, 7.971], [8.826, 3.444, 6.756], [0.48, 1.343, 7.795], [0.002, 1.269, 6.236], [3.533, 9.895, 5.386], [2.325, 5.382, 10.555], [3.462, 3.5, 6.348], [7.404, 2.807, 6.285], [4.726, 8.61, 7.349], [8.807, 0.345, 8.796], [3.287, 2.171, 5.442], [8.124, 7.965, 11.199], [3.953, 1.818, 8.497], [10.617, 1.105, 12.807], [2.821, 0.724, 5.989], [3.882, 3.582, 11.856], [9.991, 2.781, 5.829], [9.286, 3.292, 11.943], [9.069, 2.975, 8.298], [8.706, 3.285, 15.324], [6.768, 6.92, 7.549], [9.789, 1.638, 8.856], [0.836, 6.633, 6.808], [9.903, 0.484, 14.223], [7.237, 9.408, 7.303], [5.257, 8.821, 12.035], [10.377, 1.616, 10.333], [1.373, 3.236, 11.705], [3.229, 7.18, 5.735], [1.272, 0.677, 5.475], [1.34, 7.625, 12.387], [5.828, 1.881, 11.93], [5.974, 8.787, 9.509], [4.302, 1.273, 17.897], [1.112, 4.896, 20.076], [8.486, 1.445, 20.571], [10.391, 4.995, 24.243], [2.334, 5.001, 24.282], [7.902, 3.253, 22.474], [4.314, 0.025, 19.7], [1.186, -0.255, 23.863], [1.343, 8.163, 20.537], [10.429, 3.244, 22.286], [2.336, 8.494, 24.282], [8.763, 9.964, 13.76], [5.136, 5.007, 24.224], [2.851, 7.992, 19.071], [3.767, 8.499, 22.748], [2.075, 3.203, 20.373], [5.069, 4.685, 19.086], [8.09, 0.466, 17.651], [5.138, 1.506, 24.226], [8.793, 8.367, 20.686], [10.428, 6.747, 22.286], [5.177, 6.751, 22.266], [6.319, 3.026, 18.986], [6.204, 0.393, 19.304], [9.019, 5.002, 22.77], [8.982, 5.245, 20.724], [9.019, 1.502, 22.77], [1.187, 6.747, 23.865], [7.904, 6.754, 22.475], [6.427, -0.245, 23.858], [5.136, 8.504, 24.222], [5.628, 7.63, 17.472], [1.188, 3.246, 23.865], [2.648, -0.253, 22.464], [5.176, 3.25, 22.27], [6.964, 8.345, 18.893], [2.342, 3.043, 18.338], [1.246, 7.045, 18.237], [6.429, 3.254, 23.857], [0.848, 1.653, 20.191], [8.972, 3.666, 18.613], [7.576, 5.004, 24.287], [6.51, 5.079, 20.478], [2.651, 3.25, 22.468], [10.392, 8.503, 24.242], [6.45, 1.575, 17.462], [10.027, 9.958, 18.975], [2.338, 1.496, 24.282], [5.424, 7.966, 15.607], [6.429, 6.754, 23.854], [3.718, 4.578, 20.499], [3.56, 1.59, 20.648], [7.579, 6.755, 20.104], [7.896, 3.384, 20.186], [2.328, 10.039, 18.983], [3.768, 1.499, 22.75], [7.579, 1.506, 24.292], [7.901, -0.244, 22.476], [8.049, 10.132, 19.548], [7.576, 8.506, 24.288], [3.767, 5.002, 22.75], [8.393, 5.232, 17.298], [2.648, 6.75, 22.463], [9.019, 8.505, 22.769], [4.003, 8.668, 20.588], [7.433, 3.294, 16.347], [4.297, 9.034, 17.945], [5.175, -0.248, 22.269], [10.396, 1.496, 24.239], [10.427, -0.257, 22.283], [10.671, 6.543, 20.071], [0.864, -0.316, 20.363], [2.029, 9.734, 11.498], [5.3, 3.18, 14.406], [10.085, 8.404, 16.622], [1.982, 5.197, 16.576], [2.849, 2.294, 15.851], [6.602, 5.823, 18.072], [9.851, 4.134, 16.081], [8.311, 6.654, 15.971], [1.08, 6.872, 14.964], [3.677, -0.274, 15.386], [9.117, 6.563, 18.657], [4.11, 6.456, 18.304], [7.433, -0.026, 11.458], [4.526, 3.814, 17.188], [7.278, 7.772, 13.917], [10.55, 1.717, 17.582]]}, "run_times": ["melt and quench of 2 cells with the learned potential PET-MAD, 64 runs (160 atoms): 2,282 to 7,462 s each on 4 vCPUs (AMD EPYC, Intel Xeon).", "r²SCAN relaxation, 126 runs (160 atoms): 100 to 864 s each on 16 vCPUs (AMD EPYC, Intel Xeon).", "HSE06 single point, 4 runs (160 atoms): 441 to 710 s each on 16 vCPUs (AMD EPYC, Intel Xeon)."]}